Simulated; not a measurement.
{"formula": "C14H20ClIrN2S", "space_group": "P-1", "property": "band gap", "method": {"name": "HSE06, without phonons or spin–orbit coupling, but for the values that name the coupling", "program": "dft", "known_error": ""}, "notes": ["If this gap lies between the filled and the empty d levels of Ir, excitations within that shell can absorb light far below it.", "HSE06's band edges were sought on its k-mesh, at points where the ground state's bands lie at or near their edges, and where its own levels pointed to a narrower gap. So a place that symmetry doesn't fix is usually taken from those bands, and is only rough.", "The change that spin–orbit coupling makes to the gap is from HSE06 made self-consistent with it.", "Coordinates of k are in the reciprocal axes of the conventional cell."], "structure": {"cell": {"a": 7.188, "b": 8.111, "c": 12.413, "alpha": 82.5, "beta": 80.97, "gamma": 89.25}, "sites": [["N", "2i", 0.1223, 0.2972, 0.1503], ["N", "2i", 0.2268, 0.5248, 0.0198], ["H", "2i", 0.0029, 0.6613, 0.2454], ["H", "2i", -0.0514, 0.7693, 0.6361], ["H", "2i", -0.0604, 0.4233, 0.3879], ["H", "2i", 0.1057, 0.8944, 0.0971], ["H", "2i", 0.1704, 0.0317, 0.618], ["H", "2i", 0.1724, 0.7241, 0.6742], ["H", "2i", 0.1284, 0.7829, 0.42], ["H", "2i", 0.2079, 0.0386, 0.8015], ["H", "2i", 0.1736, 0.317, 0.5639], ["H", "2i", 0.3264, 0.8464, 0.0223], ["H", "2i", 0.1199, 0.8379, 0.9628], ["H", "2i", 0.1938, 0.9565, 0.2545], ["H", "2i", 0.3002, 0.5662, 0.9423], ["H", "2i", 0.3246, 0.8471, 0.4708], ["H", "2i", 0.2935, 0.5452, 0.3679], ["H", "2i", 0.4139, 0.0107, 0.5829], ["H", "2i", 0.3098, 0.0738, 0.332], ["H", "2i", 0.3705, 0.2658, 0.4725], ["H", "2i", 0.3935, 0.5114, 0.5968], ["H", "2i", 0.5126, 0.9984, 0.8587], ["Ir", "2i", 0.4252, 0.3133, 0.781], ["C", "2i", 0.0363, 0.6699, 0.6685], ["C", "2i", 0.0539, 0.4038, 0.2197], ["C", "2i", 0.0644, 0.5764, 0.1896], ["C", "2i", 0.1534, 0.6369, 0.0859], ["C", "2i", 0.1766, 0.8143, 0.0401], ["C", "2i", 0.2123, 0.358, 0.0512], ["C", "2i", 0.3055, 0.0889, 0.6223], ["C", "2i", 0.2792, 0.8098, 0.3974], ["C", "2i", 0.3295, 0.0859, 0.7421], ["C", "2i", 0.316, 0.2661, 0.5604], ["C", "2i", 0.3103, 0.9525, 0.3016], ["C", "2i", 0.3821, 0.6525, 0.3692], ["C", "2i", 0.4319, 0.3811, 0.6101], ["C", "2i", 0.5091, 0.0639, 0.7766], ["S", "2i", 0.306, 0.2192, 0.9644], ["Cl", "2i", 0.4519, 0.6042, 0.7917]], "relaxed_in": "r²SCAN+rVV10", "starting_structure": "a measured one from the Crystallography Open Database"}, "values": {"band_gap_eV": 3.06, "gap_type": "indirect, but nearly direct", "valence_top_at": "zone-boundary point k = (0.5, −0.5, 0)", "conduction_bottom_at": "zone-boundary point k = (0, 0.5, 0.5)", "least_direct_gap_eV": 3.09, "least_direct_gap_at": "near k = (0.43, 0.24, −0.14)", "band_gap_with_spin_orbit_eV": 2.95, "gap_type_with_spin_orbit": "indirect", "least_direct_gap_with_spin_orbit_eV": 2.98}, "ground_state": {"method": "r²SCAN+rVV10", "program": "dft", "energy_above_hull_meV_per_atom": 171, "band_gap_eV": 2.14, "band_gap_with_spin_orbit_eV": 2.05, "magnetic_order": "none"}, "notes_on_the_results": {"notes": ["The remaining notes are on the crystal's structure and ground state.", "Its volume ends 7% smaller than in the measured structure from which it began. The calculation leaves out thermal and zero-point expansion."]}, "run_times": {"this_property": ["HSE06 single point with band energies (78 atoms, 12 k-points, bands at 8 k-points): 56 s on 32 vCPUs (Intel Xeon).", "HSE06 single point with band energies (78 atoms, 6 k-points, bands at 3 k-points): 71 s on 16 vCPUs (Intel Xeon).", "HSE06+SOC single point with band energies (78 atoms, 6 k-points, bands at 3 k-points): 3.6 min on 32 vCPUs (Intel Xeon).", "Together these used 2.7 vCPU-hours."]}}